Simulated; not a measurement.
{"formula": "MgMn4Pd5", "space_group": "Pmmm", "property": "altermagnetism and spin splitting", "method": {"name": "r²SCAN", "program": "dft", "known_error": "Its classing of a given order agreed with a second analysis for all 137 antiferromagnets in our tests, so it is as sure as the calculated order and structure."}, "notes": ["The remaining notes are on the crystal's structure and ground state.", "r²SCAN can give a metal moments that are too large, or that the real one lacks, and can choose the wrong order.", "r²SCAN's large moments on Mn made several metals' volumes over 5% too large in our tests."], "values": {"is_altermagnet": false, "largest_spin_moment_within_a_sphere_μB": 4.13}, "structure": {"cell": {"a": 2.888, "b": 3.572, "c": 14.473}, "sites": [["Mg", "1a", 0, 0, 0], ["Mn", "2q", 0, 0, 0.2038], ["Mn", "2q", 0, 0, 0.4011], ["Pd", "1h", 0.5, 0.5, 0.5], ["Pd", "2t", 0.5, 0.5, 0.1047], ["Pd", "2t", 0.5, 0.5, 0.3026]], "relaxed_in": "r²SCAN", "starting_structure": "a calculated one from the Alexandria database"}, "ground_state": {"method": "r²SCAN", "program": "dft", "energy_above_hull_meV_per_atom": 11, "magnetic_order": "antiferromagnetic"}, "notes_on_the_results": {"notes": ["In the calculated order, spins are opposed in all of the Mn1–Mn2 pairs at 2.86 Å and in all of the Mn2–Mn2 pairs at 2.86 Å. An element's sites are numbered as they come in the structure. The real crystal's pattern can be another.", "It isn't an altermagnet, since a translation takes one spin's atoms to the other's, which makes the two spins' bands the same at every k-point. None of the orders that were searched is one.", "The remaining notes are on the crystal's structure and ground state.", "The crystal's relaxation began in space group P4/mmm with 10 atoms in the primitive cell, and didn't keep that symmetry."]}}